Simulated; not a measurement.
{"property": "capture of carriers at a defect's level", "host": "monoclinic HfO₂", "formula": "HfO2", "space_group": "P2_1/c", "defect": "Si on a site of Hf next to Si on a site of Hf", "symbol": "Si_Hf–Si_Hf", "level": "(0/-1)", "series": ["Capture at the levels of Si_Hf–Si_Hf in monoclinic HfO₂", "Capture at the (0/-1) level of Si_Hf in monoclinic HfO₂, alone and with a neighbouring defect"], "method": "Every value is calculated by DFT, and not measured, in our plane-wave PAW DFT code. Each is under its method's name: the screened hybrid HSE06; DD-r²SCAN, which is r²SCAN with a share of 1/ε∞ = 0.22 of unscreened exact exchange; the middle-range hybrid HISS; or plain r²SCAN, whose gap is too narrow. The cell has 144 sites, on r²SCAN's lattice, with one mean-value k-point and smooth cutoffs centred on 510 eV (HSE06 and HISS) and 540 eV (DD-r²SCAN and r²SCAN). Each charge's start came from a search of many sites, shapes and spins in r²SCAN and HSE06, on an earlier build. HSE06 relaxed those starts. To find two states that a downhill path joins, one charge's structure is then given the other charge and relaxed. Each method relaxed both states at those spins, and followed each along the line through the minima, with closed shells kept unpolarised. Lower electronic states were searched for at both minima's structures, and not at the other points. The points take a looser SCF tolerance than the default, which moved a test's energy by under 0.2 meV. Where the carrier leaves its orbital on the defect, the difference of the two curves is extended as a straight line. Levels have Kumagai and Oba's correction (Phys. Rev. B 89, 195205), and count from that method's own band edges. The ions beyond the cell are added, as a second vibration that a point charge displaces, to the relaxation energies, Huang–Rhys factors, light, barriers and cross-sections. Cross-sections follow Alkauskas, Yan and Van de Walle (Phys. Rev. B 90, 075202), on each method's anharmonic curves. All take HSE06's electron–phonon coupling with the bands within 26 meV of the edge, uncorrected for the cell's charge, and a point charge's Sommerfeld factor at HSE06's harmonic mean mass. That analysis is by our own code. There is no spin–orbit coupling, dispersion term, vibrational entropy or narrowing of the gap by vibrations.", "lab_check": {"result": "This kind missed most of the marks that were set before it was compared with measurements. Only its levels passed. The figures are HSE06's, mostly for Si, Ge and GaN, and no gate oxide or silicon nitride was checked.", "levels": "Passed in HSE06 and DD-r²SCAN, and missed in the other two. 55 of 57 were found, and missed by 0.13 eV on average (10% of the gap), and by up to 0.67. DD-r²SCAN's missed by 0.13, HISS's by 0.18 and r²SCAN's by 0.28. Differences within a host missed by 0.14 eV, which is 90% of their mean size, though those over 0.2 eV had the right sign in 93% of pairs. The only three in oxides (Ga₂O₃ and ZnO) were all about 0.4 eV too shallow (34 to 71% of their depth). HSE06's gaps of GaN and AlN are 8% too narrow, and the other hybrids' 5 to 16% too wide. Oxides' gaps may be further off.", "relaxation_energies": "Missed. 20 were too large by 0.17 eV on average (53% of the measured mean), as an offset and not a factor, and the other hybrids' were larger still. In GaN about 0.07 eV of that comes from how the measured ones are defined. Changes within a host were good to 28%, and those over 0.1 eV had the right sign in 96% of pairs. Ten phonon energies were 37% too low, largely as they leave out the ions beyond the cell.", "light": "Missed. All 16 energies were too low, by 0.45 eV on average (17%; DD-r²SCAN's missed by 12% and HISS's by 11%) and by up to 1.3 in ZnO, though changes over 0.2 eV within a host all had the right sign. Ten widths in GaN were within 11% on average, but their order was unreliable.", "cross_sections": "Missed badly. 30 of 44 got a value. The 16 that release under three times their relaxation energy were off by a median factor of 10, and by up to 10⁵. The other 14 were off by a median factor of about 6,000, and by up to 10¹⁰ or more, nearly all too low, as were all 7 at attractive centres.", "barriers": "Missed. The cross-sections' own had a value for only 11, which missed by 0.02 eV on average, or as much as their size. Of the 16 classical barriers on the curves, 8 were under 0.1 eV, and the rest were 0.12 to 2.3 eV. So a high barrier or a small cross-section here doesn't show that the real capture is slow."}, "known_error": "A random sample, of 69 levels of 25 defects, was repeated in HSE06 in a cell about twice as large, at one k-point. In gaps over 2 eV the levels moved by 0.3% of the gap on average, the relaxation energies by 1.5% of their mean and the barriers by 5% of theirs. In narrower gaps those were 1.3%, 7% and 27%, the last mostly in a few cases. Cross-sections typically moved under twofold, but at worst by over 10⁵ (in Ge). By the later, fuller set of those repeats, about one in nine distances between the minima, and one in seven Huang–Rhys factors, moved by 10% or more. Searching 26 crossings in all coordinates changed their barriers by about 20% of their mean, and lowered 5 by over 0.1 eV. In a small cell, VASP's HSE06 repeated 172 sums of the two relaxation energies to 0.3% of their mean in the wider gaps, and to 0.5% in the narrower. In one more it ended in another electronic state, and was 55% higher. A barrier that rests on an extended curve is rough. Searching 61 defects again, with three times the random moves, found a lower state at 7 of their 183 stable charges (4%).", "definitions": "Q is the mass-weighted distance along the straight line from the higher charge's minimum (x = 0) to the lower's (x = 1). A charge's relaxation energy is its energy at the other's structure above its own minimum. Its phonon energy is from the cell's curvature along Q about that minimum, and its Huang–Rhys factor counts the phonons in its relaxation. A barrier on the curves is the least classical energy at which the two states meet, with the carrier at its band's edge. Tunnelling or a crossing off the line can make a real activation energy far lower, and a repulsive centre's field adds to it. Marcus's is (released − λ)²/4λ, for the mean relaxation energy λ, where the two are within twofold. A capture is inverted if it releases more than the final charge's relaxation energy. Light's energies are vertical ones, between the level and that band's edge. They're given where they lie in the gap and both charges keep the carrier on the defect, and don't show that it glows. A width is at half height, for a Gaussian. It takes one vibration along the line for all those in the cell, and so is narrower than they would give wherever soft and stiff ones both take part. A cross-section is for direct capture by many phonons alone, into one final structure, and is the coefficient over √(3kT/m), with the density-of-states mass. It leaves out capture through excited or hydrogen-like states, other vibrations, Auger capture and light, so a real one can be far larger. The carrier is taken to be in its band, though many oxides trap holes by themselves. A host's atom between the sites, with an empty site beside it, has sometimes just swung aside by about 1 Å, with its bonds whole. A small v is a vacancy.", "notes_with_values_in_HSE06_unless_they_name_another_method": ["In this host HSE06 traps a hole with no defect, about 0.11 eV from its band's edge. So a defect binds one only by as much as its level is deeper than that.", "Some of these results are doubtful; see the notes after them."], "band_gap_eV": {"HSE06": 5.72, "DD-r²SCAN": 6.58, "HISS": 6.58, "r²SCAN": 4.59}, "level_above_valence_band_eV": {"HSE06": 4.9, "DD-r²SCAN": 5.25, "HISS": 5.5, "r²SCAN": 4.06}, "distance_between_the_minima_u½Å": {"HSE06": 6.41, "DD-r²SCAN": 6.61, "HISS": 6.59, "r²SCAN": 6.26}, "longest_move_of_an_atom_Å": {"HSE06": 0.78, "DD-r²SCAN": 0.81, "HISS": 0.81, "r²SCAN": 0.76}, "part_of_each_relaxation_energy_from_ions_beyond_the_cell_eV": 0.28, "states": [{"charge": 0, "net_spin_μB": 0, "structure_in_HSE06": "One Si lies 0.50 Å from a 7-fold site of Hf, with 4 O at 1.65 to 1.71 Å. One Si lies 0.30 Å from a 7-fold site of Hf, with 5 O at 1.70 to 1.88 Å. Those two atoms are 3.93 Å apart.", "relaxation_energy_eV": {"HSE06": 2.49, "DD-r²SCAN": 2.56, "HISS": 2.68, "r²SCAN": 2.32}, "phonon_energy_meV": {"HSE06": 46, "DD-r²SCAN": 47, "HISS": 48, "r²SCAN": 45}, "Huang_Rhys_factor": {"HSE06": 52.0, "DD-r²SCAN": 52.0, "HISS": 54.0, "r²SCAN": 49.0}}, {"charge": -1, "net_spin_μB": 1, "structure_in_HSE06": "One Si lies 0.51 Å from a 7-fold site of Hf, with 4 O at 1.65 to 1.72 Å. One Si lies 0.62 Å from a 7-fold site of Hf, with 3 O at 1.66 to 1.69 Å. Those two atoms are 3.97 Å apart.", "relaxation_is_a_rough_one_from_an_extended_curve_in": "HSE06, DD-r²SCAN, HISS and r²SCAN", "relaxation_energy_eV": {"HSE06": 2.52, "DD-r²SCAN": 2.92, "HISS": 3.12, "r²SCAN": 2.19}, "phonon_energy_meV": {"HSE06": 31, "DD-r²SCAN": 32, "HISS": 32, "r²SCAN": 30}, "Huang_Rhys_factor": {"HSE06": 76.0, "DD-r²SCAN": 87.0, "HISS": 91.0, "r²SCAN": 66.0}}], "electron_capture": {"reaction": "Si_Hf–Si_Hf(0) + e⁻ → Si_Hf–Si_Hf(-1)", "centre": "neutral", "energy_released_eV": {"HSE06": 0.82, "DD-r²SCAN": 1.33, "HISS": 1.08, "r²SCAN": 0.52}, "barrier_rests_on_an_extended_curve_in": "HSE06, DD-r²SCAN, HISS and r²SCAN", "Marcus's_barrier_eV": {"HSE06": 0.28, "DD-r²SCAN": 0.18, "HISS": 0.29, "r²SCAN": 0.33}, "absorbed_light_that_frees_the_carrier_eV": {"HSE06": 3.31, "DD-r²SCAN": 3.88, "HISS": 3.76, "r²SCAN": 2.85}, "direct_multiphonon_cross_section_at_300_K_cm²": {"HSE06": 1.7e-23, "DD-r²SCAN": 1.4e-21, "HISS": 1.5e-24, "r²SCAN": 2.4e-24}, "its_range_among_the_hybrids_in_decades": 3.0, "in_HSE06": {"coupling_eV_per_u½Å": 0.0097, "coupling_taken_at": "Si_Hf–Si_Hf(-1)", "Sommerfeld_factor_at_300_K": 1.0, "coefficient_at_300_K_cm³_per_s": 1.6e-16, "cross_section_cm²": {"150 K": "under 1e-24", "450 K": 6.1e-21}, "its_activation_energy_near_300_K_eV": 0.44}}, "hole_capture": {"reaction": "Si_Hf–Si_Hf(-1) + h⁺ → Si_Hf–Si_Hf(0)", "centre": "attractive", "energy_released_eV": {"HSE06": 4.9, "DD-r²SCAN": 5.25, "HISS": 5.5, "r²SCAN": 4.06}, "barrier_on_the_curves_eV": {"HSE06": "over 2.5", "DD-r²SCAN": "not found, as the level stops moving", "HISS": "not found, as the level stops moving"}, "Marcus's_barrier_eV": {"HSE06": 0.57, "DD-r²SCAN": 0.58, "HISS": 0.58, "r²SCAN": 0.36}, "emitted_light_eV": {"HSE06": 2.41, "DD-r²SCAN": 2.7, "HISS": 2.82, "r²SCAN": 1.74}, "its_width_at_0_K_eV": {"HSE06": 0.45, "DD-r²SCAN": 0.45, "HISS": 0.45, "r²SCAN": 0.45}, "doubts_on_the_cross_section": "An attractive centre often captures much faster through its hydrogen-like states.", "direct_multiphonon_cross_section_at_300_K_cm²": {"HSE06": "under 1e-24", "r²SCAN": 1.6e-24}, "in_HSE06": {"coupling_eV_per_u½Å": 0.012, "coupling_taken_at": "Si_Hf–Si_Hf(-1)", "Sommerfeld_factor_at_300_K": 15.0}}, "agreement_between_methods": {"the_level_lies": {"in the gap's upper half": "HSE06, DD-r²SCAN, HISS and r²SCAN"}, "the_lower_barrier_on_the_curves_is": {"the electron's": "HSE06 and r²SCAN"}, "the_electron's_capture_is": {"not inverted": "HSE06, DD-r²SCAN, HISS and r²SCAN"}, "the_hole's_capture_is": {"inverted": "HSE06, DD-r²SCAN, HISS and r²SCAN"}, "range_of_λ_among_the_hybrids_as_percent_of_its_mean": 14}, "atoms_in_HSE06": {"orbital_that_takes_the_carrier": "By Löwdin's projections at x = 0.43 and one k-point, which can make like atoms differ, it has 43% on Si2 (mostly s), 8% on O7 (mostly p), 6% on O9 (mostly p) and 5% on Hf1 (mostly d), and 6% on the half of the atoms that is furthest from the defect.", "bonds_and_near_distances_that_change_most_Å_from_0_to_-1": ["O7–Si2 1.769 → 2.743", "O7–Hf5 2.878 → 2.114", "O9–Si2 1.878 → 2.586", "O7–Hf4 2.447 → 2.148", "Hf3–O9 2.412 → 2.212", "Hf1–O9 2.326 → 2.127"], "columns": "atom | place at x = 0, in Å from the defect's middle | move to x = 1, in Å | moments at x = 0 and 1, in μB | Bader charges likewise", "nearest_atoms": ["Si1 | -0.10 1.52 1.24 | 0.00 -0.01 -0.04 | 0.00 0.00 | 3.28 3.27", "Si2 | 0.10 -1.52 -1.24 | 0.30 -0.10 0.07 | 0.00 0.56 | 3.27 2.50", "O1 | 1.16 0.49 1.49 | 0.01 -0.01 -0.04 | 0.00 0.00 | -1.53 -1.53", "O2 | 0.51 2.86 0.48 | 0.00 0.02 0.00 | 0.00 0.00 | -1.55 -1.55", "O3 | -1.17 0.66 0.30 | 0.01 0.00 -0.04 | 0.00 0.02 | -1.55 -1.56", "O4 | 0.86 -2.79 -2.08 | 0.14 -0.10 0.02 | 0.00 0.05 | -1.54 -1.55", "O5 | 0.04 2.10 2.85 | 0.00 -0.01 -0.03 | 0.00 0.00 | -1.52 -1.52", "O6 | 1.47 -0.44 -1.09 | 0.15 -0.05 -0.04 | 0.00 0.06 | -1.49 -1.53", "O7 | -0.79 -0.41 -2.30 | -0.09 0.54 -0.56 | 0.00 0.06 | -1.54 -1.37", "O8 | 0.61 -2.05 0.39 | 0.04 -0.09 0.02 | 0.00 0.05 | -1.47 -1.53", "O9 | -1.45 -2.35 -0.58 | -0.34 -0.29 0.33 | 0.00 0.05 | -1.51 -1.39", "O10 | -1.82 -0.11 2.60 | 0.02 0.01 -0.02 | 0.00 0.00 | -1.36 -1.36", "O11 | -2.32 2.78 2.30 | -0.01 0.01 0.00 | 0.00 0.00 | -1.38 -1.38", "Hf1 | -0.57 -3.58 1.18 | -0.09 -0.05 0.06 | 0.00 0.01 | 2.77 2.77", "Hf2 | -2.35 -4.00 -1.84 | 0.01 0.02 0.06 | 0.00 0.01 | 2.78 2.77", "Hf3 | -2.73 -0.92 0.88 | 0.03 -0.04 -0.02 | 0.00 0.01 | 2.78 2.79", "Hf4 | -1.96 -1.09 -4.33 | 0.03 0.09 0.00 | 0.00 0.01 | 2.77 2.77", "Hf5 | 0.34 1.60 -4.03 | -0.10 -0.07 0.04 | 0.00 0.01 | 2.74 2.77"]}, "curves_in_HSE06": {"columns": "x | Q in u½Å | the cell's energy in eV above its own minimum, of Si_Hf–Si_Hf(0) | of Si_Hf–Si_Hf(-1). Brackets mark a point that the curve leaves out, as one charge's electrons are changing their state there or before it, and a dash one that wasn't obtained.", "points": ["-0.37 | -2.39 | 2.672 | (3.613)", "-0.30 | -1.91 | 1.457 | (2.401)", "-0.22 | -1.38 | 0.634 | (1.580)", "-0.15 | -0.98 | 0.281 | (1.229)", "0.00 | 0.00 | 0.000 | (0.951)", "0.14 | 0.92 | 0.140 | (1.086)", "0.29 | 1.83 | 0.439 | (1.205)", "0.43 | 2.75 | 0.790 | 0.969", "0.57 | 3.66 | 1.145 | 0.621", "0.71 | 4.58 | 1.490 | 0.305", "0.86 | 5.49 | 1.835 | 0.084", "1.00 | 6.41 | 2.209 | 0.000", "1.19 | 7.62 | 2.836 | 0.187", "1.33 | 8.53 | 3.506 | 0.640", "1.47 | 9.42 | 4.440 | 1.443", "1.60 | 10.27 | 5.710 | 2.646"]}, "host_crystal": {"primitive_cell_Å": ["5.1136 0.0000 -0.0068", "0.0000 5.1816 0.0000", "-0.8647 0.0000 5.2237"], "supercell_matrix": [[-1, 2, -1], [1, 2, 1], [2, -1, -1]], "nearest_image_Å": 12.4, "means_over_directions_in_r²SCAN": {"optical_permittivity": 4.55, "static_permittivity": 17.6, "mean_longitudinal_optical_phonon_meV": 83}, "masses_of_one_band_and_valley_in_HSE06": {"electron": {"density_of_states": 1.6, "harmonic_mean": 1.3}, "hole": {"density_of_states": 3.1, "harmonic_mean": 2.7}}}, "notes_on_the_results": {"notes_with_values_in_HSE06_unless_they_name_another_method": ["Si_Hf–Si_Hf(-1) is never the lowest charge (a negative U), by at least 0.09 eV: 0 and -2 are equal at 4.82 eV from the valence band's edge.", "When the lowest Si_Hf–Si_Hf(0) was given an electron, a carrier stayed spread over the cell as it relaxed.", "In HSE06 the bound on the hole's barrier holds only on this straight line. Two parabolas with the mean relaxation energy would cross at under half that height, so a bent path may be far lower.", "In HSE06, DD-r²SCAN, HISS and r²SCAN an atom moves by over 0.6 Å, so one straight vibration describes the change only roughly.", "In DD-r²SCAN and HISS the level stops moving along the line before it reaches the valence band. An excited state, which an extended curve may follow, or other motions could still take it there, so this doesn't show that holes are captured slowly."]}, "run_times": ["HSE06 relaxation and search for lower electronic states in our DFT code, 4 runs (144 atoms): 29 to 62 s each on one H100.", "HSE06 in our DFT code: both charges' relaxations, the points of both curves, and the searches for lower electronic states (144 atoms): 274 s on one H100.", "HSE06 relaxation of the perfect supercell, and band edges in the primitive cell, in our DFT code (144 atoms): 19 s on one H200.", "HSE06 electron–phonon couplings with the band edges in our DFT code (144 atoms): 117 s on one H100.", "DD-r²SCAN in our DFT code: both charges' relaxations, the points of both curves, and the searches for lower electronic states (144 atoms): 347 s on one H100.", "DD-r²SCAN relaxation of the perfect supercell, and band edges in the primitive cell, in our DFT code (144 atoms): 17 s on one H200.", "HISS in our DFT code: both charges' relaxations, the points of both curves, and the searches for lower electronic states (144 atoms): 325 s on one H100.", "HISS relaxation of the perfect supercell, and band edges in the primitive cell, in our DFT code (144 atoms): 49 s on one H200.", "r²SCAN in our DFT code: both charges' relaxations, the points of both curves, and the searches for lower electronic states (144 atoms): 1,619 s on 32 vCPUs (AMD EPYC 9755).", "r²SCAN relaxation of the perfect supercell, and band edges in the primitive cell, in our DFT code (144 atoms): 20 s on 32 vCPUs (AMD EPYC)."]}